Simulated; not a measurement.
{"formula": "Na4BeAlSi4O12Cl", "space_group": "I-4", "property": "effective masses", "method": {"name": "r²SCAN without spin–orbit coupling or phonons, as the bare bands' conductivity masses, averaged over each edge's carriers at 300 K", "program": "The DFT code and BoltzTraP2 26.3.1", "known_error": "We have no test on bands as narrow as its holes', whose masses depend strongly on the functional, and whose real carriers often hop as small polarons, while in our tests the electrons' masses of 12 semiconductors were 8% off HSE06's."}, "notes": ["A carrier's mass is the harmonic mean over directions.", "The distance to the next band is the least at one k-point, among the states within 0.1 eV of the edge.", "A density-of-states mass gives the effective density of states at 300 K, and can lie under the conductivity mass where a band isn't parabolic.", "Coordinates of k are in the reciprocal axes of the conventional cell.", "The remaining notes are on the crystal's structure and ground state.", "The gap in r²SCAN is typically 20 to 30% too narrow, by our tests."], "caution": "The crystal's structure or ground state is in some doubt; see the notes after the results.", "structure": {"cell": {"a": 8.623, "c": 8.869}, "sites": [["Na", "8g", 0.1543, 0.3015, 0.0677], ["Be", "2a", 0, 0, 0], ["Al", "2b", 0, 0, 0.5], ["Si", "8g", 0.0141, 0.2464, 0.7541], ["O", "8g", 0.0385, 0.8474, 0.8992], ["O", "8g", 0.0783, 0.1476, 0.6125], ["O", "8g", 0.1329, 0.6508, 0.6909], ["Cl", "2c", 0, 0.5, 0.25]], "relaxed_in": "r²SCAN", "starting_structure": "a measured one from the Crystallography Open Database"}, "values": {"electron_mass_mₑ": 0.52, "electron_density_of_states_mass_mₑ": 0.51, "effective_density_of_conduction_states_at_300_K_per_cm3": 9.2e+18, "conduction_bottom_at": "Γ", "distance_to_the_next_conduction_band_eV": 3.27, "hole_mass_mₑ": 21, "hole_masses_by_direction_mₑ": {"in the ab plane": 21, "along c": 21}, "hole_density_of_states_mass_mₑ": 17, "effective_density_of_valence_states_at_300_K_per_cm3": 1.8e+21, "valence_top_at": "zone-boundary point k = (0, 0, 1)", "distance_to_the_next_valence_band_eV": 0.0}, "ground_state": {"method": "r²SCAN", "program": "dft", "energy_above_hull_meV_per_atom": 0, "magnetic_order": "none"}, "notes_on_the_results": {"notes": ["Two bands meet at the valence top.", "The remaining notes are on the crystal's structure and ground state.", "Learned potentials relaxed some other structures of this formula and put them higher, and DFT didn't calculate them, so one may still be lower."]}, "run_times": {"this_property": ["r²SCAN single point with band energies, 5 runs (23 atoms, 3×3×3 k-mesh): from 8 s (bands at 32 k-points) to 36 s (bands at 320 k-points) on 16 vCPUs (AMD EPYC), summing to 1.7 min.", "BoltzTraP2, band interpolation and Boltzmann transport (23 atoms, 6 bands, 152 irreducible k-points): 5 s on 4 vCPUs (AMD EPYC).", "Together these used 28 vCPU-minutes."]}}